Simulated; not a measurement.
{"formula": "SrZnAsF", "space_group": "P4/nmm", "property": "relaxed structure and formation energy", "method": {"name": "r²SCAN", "program": "dft", "known_error": "On compounds other than oxides and halides in our tests, it missed measured formation enthalpies by 0.06 eV per atom and volumes by 1.6% on average. Its competing phases and elements may have used one too. Put on one zero, their energies agreed within 0.13 meV per atom in nine of ten, but about one magnetic run in fifty ended in another state."}, "notes": ["A learned potential took the relaxation's first steps, and DFT finished it. No distortion of lower symmetry was looked for, except any that an order of spins or orbitals brings, so the crystal may be unstable against one.", "The hull is built from a list of measured and predicted phases of these elements, in the same method. Most of those were relaxed by a learned potential and then loosely by DFT, which in a few left the potential's cell as it was.", "The formation energy is relative to fcc Sr (ferromagnetic in r²SCAN, unlike the real metal; the moments lower that metal by about 8 meV per Sr atom), hcp Zn, black As (not its usual form) and F₂ molecules.", "Our list of phases has no other structure of this formula, so none was compared."], "structure": {"origin_choice": 2, "cell": {"a": 4.099, "c": 9.124}, "sites": [["Sr", "2c", 0.25, 0.25, 0.3468], ["Zn", "2a", 0.75, 0.25, 0], ["As", "2c", 0.25, 0.25, 0.8318], ["F", "2b", 0.75, 0.25, 0.5]], "relaxed_in": "r²SCAN", "before_relaxation": {"source": "a calculated one from the Materials Project", "space_group": "P4/nmm", "origin_choice": 2, "cell": {"a": 4.154, "c": 9.175}, "sites": [["Sr", "2c", 0.25, 0.25, 0.3462], ["Zn", "2a", 0.75, 0.25, 0], ["As", "2c", 0.25, 0.25, 0.8297], ["F", "2b", 0.75, 0.25, 0.5]]}}, "values": {"formation_energy_eV_per_atom": -2.117, "energy_above_hull_meV_per_atom": 0, "cohesive_energy_eV_per_atom": 3.87, "band_gap_eV": 1.07, "gap_is_direct": true, "least_direct_gap_eV": 1.07, "density_g_per_cm3": 5.35, "volume_Å3_per_atom": 19.16, "magnetic_order": "none", "dimensions_of_bonding": 3, "is_polar": false, "nearest_neighbours_Å": {"Sr–F": 2.48, "Zn–As": 2.56}, "neighbours": {"Sr": "4 F at 2.48 Å and 4 As at 3.32 Å [SrF₄As₄ square antiprism]", "Zn": "4 As at 2.56 Å and 4 Zn at 2.90 Å [ZnAs₄ tetrahedron]", "As": "4 Zn at 2.56 Å and 4 Sr at 3.32 Å", "F": "4 Sr at 2.48 Å"}, "shortest_distances_of_other_pairs_Å": {"Sr–Zn": 3.77}, "lowest_mixture_of_other_formulas": [{"formula": "SrZn2As2", "space_group": "P-3m1", "share_of_atoms": 0.625, "formation_energy_eV_per_atom": -0.815, "structure_is_from": "the Materials Project"}, {"formula": "SrF2", "space_group": "Fm-3m", "share_of_atoms": 0.375, "formation_energy_eV_per_atom": -4.24, "structure_is_from": "the Materials Project"}], "energy_above_that_mixture_meV_per_atom": -18}, "notes_on_the_results": {"notes": ["Through its 4 As and 4 F, Sr shares faces with 4 Sr, edges with 4 Sr and 4 Zn, and corners with 4 Sr and 8 Zn. Through its 4 As, Zn shares edges with 4 Sr and 4 Zn, and corners with 8 Sr and 4 Zn (Zn–As–Zn 106°).", "The relaxed crystal is itself among the listed phases, one from the Materials Project, and the Materials Project or the COD lists a sample in its space group.", "No moments survive from a start with parallel spins.", "The band gap is direct, at Γ.", "At its size, the gap in r²SCAN is typically 20 to 40% too narrow, by our tests, and can be under half the real one."]}, "run_times": {"relaxation_and_ground_state": ["r²SCAN single point, 2 runs (8 atoms): 9 s (64 k-points, spin-polarised) and 9 s (256 k-points) on 4 vCPUs (AMD EPYC).", "r²SCAN relaxation (8 atoms, 64 k-points, 6 steps): 11 s on 4 vCPUs (AMD EPYC).", "r²SCAN single point with band energies, 2 runs (8 atoms, 64 k-points): 7 s (bands at 3 k-points) and 15 s (bands at 63 k-points) on 4 vCPUs (AMD EPYC).", "Together these used 3.4 vCPU-minutes."]}}